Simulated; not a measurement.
{"formula": "MgCrO4·5H2O", "space_group": "P-1", "property": "orbital make-up of the electronic states", "method": {"name": "r²SCAN+rVV10, with Löwdin's projections of the states", "program": "our DFT code", "known_error": "In our tests on 61 crystals, our DFT code and VASP agreed within 0.05 eV on a centre and 1 point on a share nine times in ten, but another choice of orbitals often changes a share by 10 to 60% of itself, and typically moves a centre by 0.1 eV, or by 0.3 for an early metal's d and 0.7 for a metal's p."}, "notes": ["Our DFT code projects the states on free atoms' orbitals, made orthogonal by Löwdin's method, and our own script averages over energy, so counts and shares are approximate.", "A shell's centre is the mean energy of the middle 80% of its filled states, over all its element's atoms, and its marks are the means around their 10% and 90% points. Its count includes its share of the bonds, so a formally empty shell has one too.", "What a shell has below the lowest energy that is counted, as in the 2s bands of N, O and F, is left out, so its count can be short.", "Energies are from the valence-band top, and states are counted down to −12 eV. A shell may have gaps between its marks, so its centre is a mean and needn't be a level. Weight in a distant band can pull a mark far out, and the centre too.", "The shares of the highest filled and the lowest empty state are means over any states that are degenerate with them. Those within 0.3 eV can differ, since a flatter band nearby can outweigh that state.", "The rest of the states lies in shells that aren't named, such as most elements' outer s, or in no orbital, as between the atoms. Most metals' empty p shells aren't projected on, so their neighbours' counts and shares take in part of that weight.", "The remaining notes are on the crystal's structure and ground state.", "In a chromate or an alkali metal's vanadate, the gap in r²SCAN+rVV10 can be too wide, as four were by 15 to 23% in our tests."], "structure": {"cell": {"a": 6.11, "b": 6.273, "c": 10.49, "alpha": 76.34, "beta": 82.02, "gamma": 71}, "sites": [["Mg", "1a", 0, 0, 0], ["Mg", "1g", 0, 0.5, 0.5], ["Cr", "2i", 0.3567, 0.0278, 0.7102], ["O", "2i", 0.0316, 0.2309, 0.4176], ["O", "2i", 0.1507, 0.1919, 0.0713], ["O", "2i", 0.1753, 0.7021, 0.1235], ["O", "2i", 0.1756, 0.2865, 0.6643], ["O", "2i", 0.2775, 0.9189, 0.8611], ["O", "2i", 0.3034, 0.5393, 0.4042], ["O", "2i", 0.3461, 0.4524, 0.8669], ["O", "2i", 0.3572, 0.8589, 0.614], ["O", "2i", 0.3804, 0.9514, 0.2934], ["H", "2i", 0.1038, 0.8147, 0.5907], ["H", "2i", 0.1072, 0.6607, 0.2113], ["H", "2i", 0.1669, 0.1252, 0.3793], ["H", "2i", 0.2251, 0.2948, 0.0091], ["H", "2i", 0.2503, 0.1125, 0.1441], ["H", "2i", 0.2698, 0.4432, 0.7939], ["H", "2i", 0.3434, 0.6552, 0.1312], ["H", "2i", 0.2945, 0.6155, 0.8715], ["H", "2i", 0.3441, 0.682, 0.3698], ["H", "2i", 0.4413, 0.4075, 0.3962]], "relaxed_in": "r²SCAN+rVV10", "starting_structure": "a measured one from the Crystallography Open Database"}, "values": {"filled_shells": {"Cr 3d": {"electrons_per_atom": 3.9, "centre_eV": -3.28, "lower_mark_eV": -4.2, "upper_mark_eV": -2.6}, "O 2p": {"electrons_per_atom": 4.9, "centre_eV": -2.52, "lower_mark_eV": -6.5, "upper_mark_eV": -0.3}, "H 1s": {"electrons_per_atom": 0.3, "centre_eV": -6.33, "lower_mark_eV": -7.0, "upper_mark_eV": -3.6}}, "shares_within_0.3_eV_of_the_valence_band_top_percent": {"O 2p": 99, "the rest": 1}, "shares_within_0.3_eV_of_the_conduction_band_bottom_percent": {"Cr 3d": 54, "O 2p": 39, "H 1s": 2, "the rest": 5}, "shares_of_the_highest_filled_state_percent": {"O 2p": 99, "the rest": 1}, "shares_of_the_lowest_empty_state_percent": {"Cr 3d": 54, "O 2p": 36, "H 1s": 3, "the rest": 6}}, "ground_state": {"method": "r²SCAN+rVV10", "program": "our DFT code", "energy_above_hull_meV_per_atom": 0, "magnetic_order": "none"}, "run_times": {"this_property": ["Our DFT code, r²SCAN+rVV10 single point with density of states (42 atoms, 75 k-points, 600-point k-mesh for the density of states): 82 s on 16 vCPUs (AMD EPYC)."]}}